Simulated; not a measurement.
{"formula": "Ca3Ta4O12F2", "space_group": "R-3m", "property": "elastic stiffness", "method": {"name": "r²SCAN, from the stresses under strains of about 1% with the atoms relaxed, at 0 K", "program": "dft", "known_error": "In our tests of r²SCAN on semiconductors and insulators without moments, the bulk modulus was typically 6% from the measured one (167 crystals), and the shear modulus 4%, mostly too high (57)."}, "notes": ["The constants are the independent ones, in Voigt's notation, with x along a and y in the plane of a and b.", "The first three moduli are a polycrystal's, as Hill's means of Reuss's and Voigt's bounds, and they give the sound speeds and the Debye temperature. The hydrostatic bulk modulus is a single crystal's, in the limit of zero pressure. The minimum conductivity is Cahill's estimate of what vibrations alone would carry in the same solid fully disordered, at high temperature, and isn't the crystal's.", "An elastically stable crystal can still have unstable vibrations.", "The values leave out spin–orbit coupling.", "The remaining notes are on the crystal's structure and ground state.", "In a wide-gap oxide of Ti, V, Nb, Ta, Mo or W, the gap in r²SCAN is typically 0 to 15% below the measured edge of absorption, by our tests."], "caution": "The crystal's structure or ground state is in some doubt; see the notes after the results.", "structure": {"cell": {"a": 7.422, "c": 17.81}, "sites": [["Ca", "9d", 0.5, 0, 0.5], ["Ta", "3b", 0, 0, 0.5], ["Ta", "9e", 0.5, 0, 0], ["O", "18h", 0.1236, 0.8764, 0.6913], ["O", "18h", 0.1302, 0.8698, 0.4415], ["F", "6c", 0, 0, 0.138]], "relaxed_in": "r²SCAN", "starting_structure": "a calculated one from the Materials Project"}, "values": {"bulk_modulus_GPa": 144, "shear_modulus_GPa": 97.5, "young_modulus_GPa": 239, "poisson_ratio": 0.22, "elastically_stable": true, "elastic_constants_GPa": {"C11": 285, "C12": 75.1, "C13": 75.7, "C33": 273, "C44": 90.0, "C14": 10.6}, "density_g_per_cm3": 6.3, "hydrostatic_bulk_modulus_GPa": 144, "bulk_modulus_bounds_GPa": [144, 144], "shear_modulus_bounds_GPa": [96.7, 98.2], "universal_anisotropy_index": 0.07, "bulk_over_shear_modulus": 1.48, "young_moduli_along_x_y_z_GPa": [252, 252, 241], "linear_compressibilities_along_x_y_z_per_TPa": [2.27, 2.27, 2.4], "longitudinal_sound_speed_km_per_s": 6.6, "transverse_sound_speed_km_per_s": 3.93, "mean_sound_speed_km_per_s": 4.35, "debye_temperature_K": 545, "minimum_lattice_thermal_conductivity_W_per_m_K": 1.4}, "ground_state": {"method": "r²SCAN", "program": "dft", "energy_above_hull_meV_per_atom": 21, "magnetic_order": "none"}, "notes_on_the_results": {"notes": ["The remaining notes are on the crystal's structure and ground state.", "Another structure of this formula, one from the Materials Project in space group P4_332, lies 18 meV per atom below the crystal."]}, "run_times": {"this_property": ["r²SCAN relaxation in a fixed cell for the elastic constants, 5 runs (21 atoms, 4×4×4 k-mesh): from 7 s (2 steps) to 16 s (3 steps) on 16 vCPUs (AMD EPYC), summing to 62 s."]}}